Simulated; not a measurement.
{"formula": "MgGeTe2", "space_group": "R-3m", "property": "point defect", "of": {"defect": "As on Ge's site"}, "method": {"name": "DD-RSH-CAM supercell at one k-point, with the atoms held where r²SCAN+rVV10 left them after a search in PBEsol, and corrected for its size", "program": "VASP 6.6.1, with our DFT code for the band gap and the permittivities, and pydefect 0.10.1 for the correction", "known_error": "Seventeen donors' levels were 0.19 eV from measured ones on average, but the six deeper than 0.1 eV were 0.4 off and the worst 1.7."}, "notes": ["Only the nearest neighbours are listed, so longer bonds may be left out."], "caution": "The crystal's structure or ground state is in some doubt; see the notes after the results.", "values": {"host_band_gap_eV": 0.51, "stable_charges": [1, -1], "transition_levels": [{"charges": "+1/-1", "above_valence_band_eV": 0.27, "below_conduction_band_eV": 0.23}]}, "structure": {"cell": {"a": 4.226, "c": 20.531}, "sites": [["Mg", "3a", 0, 0, 0], ["Ge", "3b", 0, 0, 0.5], ["Te", "6c", 0, 0, 0.2508]], "relaxed_in": "r²SCAN+rVV10", "starting_structure": "a calculated one from the Alexandria database"}, "ground_state": {"method": "r²SCAN+rVV10", "program": "our DFT code", "energy_above_hull_meV_per_atom": 80, "magnetic_order": "none"}, "notes_on_the_results": {"notes": ["Charges from +1 to −1 were calculated, in a supercell of 48 atoms whose images lie 11.1 Å apart. There, at one mean-value k-point, away from Γ, VASP relaxed eleven defect structures with PBEsol, and then, with r²SCAN+rVV10, the best at each charge that the defect held. A relaxation stops, often at its first step in the second functional, once it is predicted to gain under 4 meV more in the first or 8 meV in the second, and that gain is counted. One that runs out of steps may have up to 50 meV left. The size correction (after Kumagai and Oba) uses a static permittivity of 61 to over 200 by axis.", "VASP then ran DD-RSH-CAM on two of the defect's structures and on the perfect cell, with the atoms held. Those are the states that were stable in r²SCAN or might become so, and the hybrid hasn't tested any other charge. The valence-band top is the perfect cell's highest level, moved by r²SCAN's step from its k-point to the true top, and the gap of 0.5 eV is DD-RSH-CAM's by our DFT code. These values leave out spin–orbit coupling, which narrows the ground state's gap by 0.07 eV. DD-RSH-CAM's share of exact exchange falls from 100% at short range to 6% at long range, which is the inverse of the crystal's electronic permittivity, and is half way between at 0.4 Å.", "As the Fermi level rises through the gap, the defect's charge goes from +1 to −1. (+1/−1) lies 0.27 eV above the valence-band top and 0.23 eV below the conduction-band bottom. It takes more than one electron at once (negative U), and there the charge 0 lies 0.23 eV higher by a hydrogen-like estimate.", "Counting from the valence-band top, the study from r²SCAN+rVV10's energies, in HSE06's gap of 0.6 eV, has (+1/−1) at 0.43 eV. That puts (+1/−1) 0.19 eV below HSE06's conduction-band bottom.", "At a charge of +1, it has 6 Te at 2.89 to 2.93 Å, where Ge had 6 Te at 2.99 Å. At a charge of −1, it has 1 Ge at 2.57 Å and 2 Te at 2.62 to 2.71 Å, where Ge had 6 Te at 2.99 Å (of which 4 Te are now 3.26 to 3.93 Å away), and lies 1.0 Å off the site, and one Ge atom has moved 0.9 Å towards the defect's site.", "At a charge of −1 the extra electrons spread widely from each of the search's usual starting structures that settled in PBEsol, whose conduction band lies too low. So four distorted starting structures were relaxed again at a k-point where that band lies 0.73 eV higher. The lowest structure that kept those electrons localised was relaxed in r²SCAN+rVV10 at the usual k-point, and kept them there too.", "The remaining notes are on the crystal's structure and ground state.", "In r²SCAN+rVV10, a gap as narrow as this crystal's is often half the real one, or less."]}, "run_times": {"this_property": ["Our DFT code, r²SCAN DFPT permittivity and Born charges with their ground state (4 atoms, 196 k-points, 784-point k-mesh for the density and further k-points of its own for the field's response): 62 s on 4 vCPUs (Intel Xeon).", "Our DFT code, RPA@r²SCAN dielectric matrix at one q-point with its ground state (4 atoms, 4 k-points, 950 empty bands, 150 eV screening cutoff): 7 s on 16 vCPUs (Intel Xeon).", "Our DFT code, DD-RSH-CAM single point (4 atoms, 196 k-points): 55 s on 16 vCPUs (Intel Xeon).", "Our DFT code, DD-RSH-CAM's screened stand-in single point with band energies (4 atoms, 196 k-points, bands at 7 k-points): 2.4 min on 16 vCPUs (Intel Xeon).", "Our DFT code, r²SCAN single point, 2 runs (4 atoms): 5 s (108 k-points) and 5 s (392 k-points) on 4 vCPUs (AMD EPYC).", "Our DFT code, r²SCAN single point with band energies, 5 runs (4 atoms): from 5 s (242 k-points, bands at 19 k-points) to 9 s (242 k-points, bands at 150 k-points) on 4 vCPUs, summing to 33 s.", "Our DFT code, HSE06 single point with band energies (4 atoms, 196 k-points, bands at 7 k-points): 70 s on 16 vCPUs (Intel Xeon).", "Our DFT code, r²SCAN DFPT Γ-point phonons, permittivity and Born charges with their ground state (4 atoms, 196 k-points, 784-point k-mesh for the density and further k-points of its own for the field's response): 92 s on 4 vCPUs (Intel Xeon).", "Our DFT code, r²SCAN DFPT Γ-point phonons with their ground state (4 atoms, 500 k-points): 17 s on 16 vCPUs (Intel Xeon).", "pydefect, finite-size charge corrections, 14 runs: 2 to 4 s each on 4 vCPUs (AMD EPYC), summing to 34 s.", "Its runs, timed or not, include those on the perfect crystal, and the semilocal search for the defect's structures."]}}